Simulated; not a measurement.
{"formula": "MnAg2Au", "space_group": "Pmm2", "property": "orbital make-up of the electronic states", "method": {"name": "r²SCAN, with Löwdin's projections of the states", "program": "our DFT code", "known_error": "In our tests on 61 crystals, our DFT code and VASP agreed within 0.05 eV on a centre and 1 point on a share nine times in ten, but another choice of orbitals often changes a share by 10 to 60% of itself, and typically moves a centre by 0.1 eV, or by 0.3 for an early metal's d and 0.7 for a metal's p."}, "notes": ["Our DFT code projects the states on free atoms' orbitals, made orthogonal by Löwdin's method, and our own script averages over energy, so counts and shares are approximate.", "A shell's centre is the mean energy of the middle 80% of its filled states, over all its element's atoms, and its marks are the means around their 10% and 90% points. Its count includes its share of the bonds, so a formally empty shell has one too.", "Energies are from the Fermi level, and states are counted down to −12 eV. A shell may have gaps between its marks, so its centre is a mean and needn't be a level. Weight in a distant band can pull a mark far out, and the centre too.", "Densities of states are of both spins, and are converged to about 5%, except beside narrow peaks and in dips. Those at the Fermi level are averaged over about 0.1 eV, so beside a steep edge they take in its tail.", "These states are calculated without spin–orbit coupling, which would split Au 5d.", "The remaining notes are on the crystal's structure and ground state.", "r²SCAN can give a metal moments that are too large, or that the real one lacks, and can choose the wrong order."], "caution": "Some of these results are doubtful; see the notes after them.", "values": {"filled_shells": {"Mn 3d": {"electrons_per_atom": 5.5, "centre_eV": -3.49, "lower_mark_eV": -5.5, "upper_mark_eV": -2.0}, "Ag 4d": {"electrons_per_atom": 9.9, "centre_eV": -4.89, "lower_mark_eV": -6.2, "upper_mark_eV": -3.5}, "Au 5d": {"electrons_per_atom": 9.7, "centre_eV": -4.83, "lower_mark_eV": -6.3, "upper_mark_eV": -3.1}}, "states_at_the_fermi_level_per_eV_per_atom": 0.34, "mean_states_per_eV_per_atom_in_ranges_from_the_fermi_level": {"−1.5 to 0 eV": 0.3, "−0.3 to 0 eV": 0.35, "0 to 0.3 eV": 0.35, "0 to 1.5 eV": 0.44}, "shares_at_the_fermi_level_percent": {"Mn 3d": 25, "Ag 4d": 6, "Au 5d": 5, "the rest": 64}, "states_at_the_fermi_level_per_eV_per_atom_of_its_element": {"Mn 3d": 0.35, "Ag 4d": 0.04, "Au 5d": 0.064}}, "structure": {"cell": {"a": 3.143, "b": 3.57, "c": 6.066}, "sites": [["Mn", "1a", 0, 0, 0], ["Ag", "1a", 0, 0, 0.4933], ["Ag", "1d", 0.5, 0.5, 0.7445], ["Au", "1d", 0.5, 0.5, 0.2249]], "relaxed_in": "r²SCAN", "starting_structure": "a calculated one from the Alexandria database"}, "ground_state": {"method": "r²SCAN", "program": "our DFT code", "energy_above_hull_meV_per_atom": 82, "magnetic_order": "antiferromagnetic"}, "notes_on_the_results": {"notes": ["Within 1.5 eV of the Fermi level the density of states, per eV and atom and averaged over about 0.1 eV, is highest (0.76) at the upper end of that range. Within 1.5 eV of the Fermi level it is lowest (0.25) at −1.45 eV.", "The rest of the states lies in shells that aren't named, such as most elements' outer s, or in no orbital, as between the atoms. At the Fermi level it is so large that the named shells are a poor description. Most metals' empty p shells aren't projected on, so their neighbours' counts and shares take in part of that weight."]}, "run_times": {"this_property": ["Our DFT code, r²SCAN single point with density of states (8 atoms, 330 k-points, 2,268-point k-mesh for the density of states, spin-polarised): 88 s on 16 vCPUs (Intel Xeon)."]}}